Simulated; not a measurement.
{"formula": "TaV3Te8", "space_group": "R-3m", "property": "electric field gradients and quadrupole couplings", "method": {"name": "r²SCAN+rVV10", "program": "dft", "known_error": "In our tests on 74 crystals, none a known magnet or with a U, 83 quadrupole couplings lay typically 10% from the measured ones, but small ones can be far off, and in four salts with nearly degenerate d orbitals Fe's Mössbauer splittings were mostly 1.6 to 3 times too large."}, "notes": ["The gradients are for atoms at rest. Vzz is the tensor's principal value of largest size. A coupling is the size of eQVzz/h, for the isotope's tabulated quadrupole moment Q (Stone, IAEA, INDC(NDS)-0833, 2021). A site's number counts its element's sites in the structure's order.", "Spin–orbit coupling is left out, which can move the gradients at and beside Ta and Te. In our tests it moved some heavy elements' by next to nothing, and Bi's in Bi₂Se₃ by over half.", "At Ta, Te1, Te2, Te3 and Te4, a coarser mesh of k-points may change the gradient by up to a quarter, or by 0.04 × 10²¹ V/m² where it is small.", "The gradients are those of the magnetic state, whose order, uneven filling of the orbitals or slight distortion can give a site a gradient or an asymmetry that the structure's symmetry forbids. Where it makes a site's atoms differ, the largest is given. An NQR line leaves out the hyperfine field of that order, which would split it.", "The remaining notes are on the crystal's structure and ground state.", "r²SCAN+rVV10 can give a metal moments that are too large, or that the real one lacks, and can choose the wrong order."], "caution": "The crystal's structure or ground state is in some doubt; see the notes after the results.", "structure": {"cell": {"a": 7.388, "c": 41.453}, "sites": [["Ta", "6c", 0, 0, 0.2492], ["V", "18h", 0.1499, 0.8501, 0.0832], ["Te", "6c", 0, 0, 0.1286], ["Te", "6c", 0, 0, 0.3812], ["Te", "18h", 0.1616, 0.8384, 0.4566], ["Te", "18h", 0.1658, 0.8342, 0.9597]], "relaxed_in": "r²SCAN+rVV10", "starting_structure": "a calculated one from the Alexandria database"}, "values": {"sites": {"Ta": {"Vzz_1e21_V_per_m2": -19.5, "asymmetry": 0.0, "isotope": "181Ta", "quadrupole_coupling_size_MHz": 1493, "highest_NQR_line_MHz": 320}, "V": {"Vzz_1e21_V_per_m2": -3.47, "asymmetry": 0.64, "Vzz_axis": "at 40° to its shortest bond (to Te)", "isotope": "51V", "quadrupole_coupling_size_MHz": 4.36, "highest_NQR_line_MHz": 0.894}, "Te1": {"Vzz_1e21_V_per_m2": -15.2, "asymmetry": 0.01}, "Te2": {"Vzz_1e21_V_per_m2": -15.1, "asymmetry": 0.01}, "Te3": {"Vzz_1e21_V_per_m2": -17.6, "asymmetry": 0.22}, "Te4": {"Vzz_1e21_V_per_m2": -17.6, "asymmetry": 0.34}}}, "ground_state": {"method": "r²SCAN+rVV10", "program": "dft", "energy_above_hull_meV_per_atom": 65, "magnetic_order": "ferromagnetic", "kind_of_order_is_decided_in_this_method": false}, "notes_on_the_results": {"notes": ["By Löwdin's projections, V's d orbitals hold 3.88 electrons, and dxy + dx²−y² − (dxz + dyz)/2 − dz² is −0.11, with z along the axis of Vzz. These counts move charge from anions to cations, so they compare only between sites with like neighbours, and to about 0.03 electron. A positive imbalance makes Vzz more positive, but uneven p orbitals, which aren't counted, often outweigh it.", "The remaining notes are on the crystal's structure and ground state.", "The crystal's relaxation began in space group R-3m with 12 atoms in the primitive cell, and didn't keep that symmetry.", "The magnetic order is undecided, since the lowest states are too close to rank with confidence."]}, "run_times": {"this_property": ["r²SCAN+rVV10 single point with electric field gradients, 2 runs (48 atoms, spin-polarised): 12 min (48 k-points) and 20 min (80 k-points) on 16 vCPUs.", "r²SCAN+rVV10 single point (48 atoms, 100 k-points, spin-polarised): 29 min on 16 vCPUs (Intel Xeon).", "Together these used 16 vCPU-hours."]}}